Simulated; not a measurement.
{"formula": "Sr3B2S6", "space_group": "C2/c", "property": "point defect", "of": {"defect": "Sr vacancy", "site": ["Sr", "4e", 0, 0.0192, 0.25]}, "method": {"name": "HSE06 supercell at one k-point, with the atoms held where r²SCAN left them after a search in PBEsol, and corrected for its size", "program": "VASP 6.6.1, with our DFT code for the band gap and the permittivities, and pydefect 0.10.1 for the correction", "known_error": "This sort of defect wasn't checked systematically, but donors' levels deeper than 0.1 eV were 0.3 eV from measured ones on average, and anion vacancies' 0.5 eV; it binds localised holes less deeply than our study in r²SCAN, by up to 2 eV in the widest gaps."}, "notes": ["At a charge of 0 or above, the vacancy's holes can bond the anions around it in many ways. So further starting structures brought those anions together, or moved one towards the empty site. The most promising new structures, if any, were also relaxed in r²SCAN, and count where it finds them clearly lower. A still lower one isn't ruled out.", "Only the nearest neighbours are listed, so longer bonds may be left out.", "The remaining notes are on the crystal's structure and ground state.", "The gap in r²SCAN is typically 20 to 30% too narrow, by our tests."], "caution": "Some of these results are doubtful; see the notes after them.", "structure": {"cell": {"a": 10.241, "b": 6.646, "c": 15.512, "beta": 102.3}, "sites": [["Sr", "4e", 0, 0.0192, 0.25], ["Sr", "8f", 0.1628, 0.4862, 0.5868], ["B", "8f", 0.1386, 0.3967, 0.8649], ["S", "8f", 0.0744, 0.2027, 0.9294], ["S", "8f", 0.111, 0.3416, 0.3923], ["S", "8f", 0.2218, 0.3069, 0.7801]], "relaxed_in": "r²SCAN", "starting_structure": "a measured one from the Crystallography Open Database"}, "values": {"host_band_gap_eV": 3.3, "stable_charges": null, "transition_levels": [{"charges": "+2/0", "above_valence_band_eV": null, "below_conduction_band_eV": null}, {"charges": "0/-2", "above_valence_band_eV": 1.07, "below_conduction_band_eV": 2.23}]}, "ground_state": {"method": "r²SCAN", "program": "our DFT code", "energy_above_hull_meV_per_atom": 0, "magnetic_order": "none"}, "notes_on_the_results": {"notes": ["Charges from +2 to −2 were calculated, in a supercell of 66 atoms whose images lie 10.2 Å apart. There, at one mean-value k-point, away from Γ, VASP relaxed 32 defect structures with PBEsol, and then, with r²SCAN, the best at each charge that the defect held. A relaxation stops, often at its first step in the second functional, once it is predicted to gain under 4 meV more in the first or 8 meV in the second, and that gain is counted. One that runs out of steps may have up to 50 meV left. The size correction (after Kumagai and Oba) uses a static permittivity of 8.8 to 9.2 by axis. Of two sites it is on the one that is lowest at a charge of −2, by 0.09 eV in PBEsol. Its other charges were started only there, and on another site its levels may differ.", "VASP then ran HSE06 on five of the defect's structures and on the perfect cell, with the atoms held. Those are the states that were stable in r²SCAN or might become so, and the hybrid hasn't tested any other charge. The valence-band top is the perfect cell's highest level, moved by r²SCAN's step from its k-point to the true top, and the gap of 3.3 eV is HSE06's by our DFT code.", "As the Fermi level rises through the gap, the defect's charge seems to go from +2 to 0, then −2. (+2/0) isn't settled: at a charge of +1, its electron might trap itself in so polar a crystal, and no distortion that would trap it was calculated. Whatever that state's energy, the charges +2 and 0 cross 0.25 eV above the valence-band top and 3.05 eV below the conduction-band bottom. The charge of 0 may not be stable at all, since the state at a charge of +1 may lie lower. (0/−2) lies 1.07 eV above the valence-band top and 2.23 eV below the conduction-band bottom. It takes more than one electron at once (negative U), and there the charge −1 lies 0.29 eV higher.", "Counting from the valence-band top, the study from r²SCAN's energies, in the same gap, has (+2/0) unsettled at 0.19 eV; (0/−1) unsettled at 0.78 eV; (−1/−2) at 1.21 eV. That study's energy at a charge of −1 isn't plain r²SCAN's, whose self-interaction tends to spread a carrier. The trapped hole's energy is taken from its orbital, as calculated in the same structure without that carrier.", "At a charge of −2, its 8 nearest S (at first 3.10 to 3.20 Å away) move about 0.1 Å outwards, and its 2 nearest B (at first 3.43 Å away) move about 0.1 Å outwards. At a charge of 0, one S atom nearby moves 1.4 Å towards the site, and then has 1 B at 1.86 Å and 1 S at 2.13 Å, while one other S atom moves 1.0 Å towards the site. At a charge of +2, one S atom nearby moves 1.5 Å towards the site, and then has 1 B at 1.85 Å and 1 S at 2.12 Å, while 3 other S atoms move 0.9 to 1.5 Å, and 4 atoms have between them formed 2 S–S bonds of 2.12 to 2.15 Å.", "With self-interaction taken out, the study in r²SCAN traps a hole 1.21 eV from the valence-band top, at a charge of −1. Methods can differ by half an eV or more on such a carrier, even on one structure.", "HSE06 often makes so wide a gap too narrow, by a few tenths of an eV or, in the widest, by over 2 eV, so levels may lie further from one edge or both than is given, and one just inside the true gap may be missed."]}, "run_times": {"this_property": ["Our DFT code, r²SCAN single point (22 atoms, 24 k-points): 12 s on 4 vCPUs (AMD EPYC).", "Our DFT code, HSE06 single point with band energies (22 atoms, 30 k-points, bands at 4 k-points): 2.3 min on 32 vCPUs (AMD EPYC).", "Our DFT code, r²SCAN single point with band energies (22 atoms, 36 k-points, bands at 4 k-points): 18 s on 4 vCPUs (AMD EPYC).", "Our DFT code, r²SCAN DFPT Γ-point phonons, permittivity and Born charges with their ground state (22 atoms, 32 k-points, further k-points of its own for the field's response): 81 s on 16 vCPUs (AMD EPYC).", "pydefect, finite-size charge corrections, 35 runs: 2 to 5 s each on 4 vCPUs, summing to 97 s.", "Its runs, timed or not, include those on the perfect crystal, and the semilocal search for the defect's structures."]}}